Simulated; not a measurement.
{"formula": "BaF2", "space_group": "Fm-3m", "property": "the thermal expansion, the Grüneisen parameter, and the volume and bulk modulus when warm", "method": {"name": "quasi-harmonic phonons, starting from the crystal as relaxed in r²SCAN", "program": "The DFT code; the learned potential PET-OMAD; the learned potential PET-MAD; the learned potential PET-OMat", "settings": {"functional": "PBEsol", "axes": false}, "run_in": "PBEsol", "by_quantity": ["bulk modulus: PBEsol, Reuss's bound at 300 K, on the crystal relaxed again in that", "Grüneisen parameter, linear thermal expansion: PBEsol, quasi-harmonic to first order, at 300 K, on the crystal relaxed again in that", "heat capacity: PBEsol, quasi-harmonic to first order, at constant pressure, with the electrons' part, if any, at 300 K, on the crystal relaxed again in that"], "in_general": "Phonons at a few wavevectors are calculated with the crystal pulled and pushed, after relaxing it in the chosen functional. Grüneisen's relation gives the expansion, at the volume of 0 K. Further anharmonicity and magnetic disorder are left out. For 50 simple crystals at 300 K, PBEsol and r²SCAN were typically 5–10% off measurement, and one time in ten a quarter off (Adachi, 2009; Corruccini and Gniewek, 1961; others). The DFT code gives the forces and stresses. Our own scripts take the compliance and the phonons by finite differences, and sum over the modes. Learned potentials, on structures that they relaxed, usually guide the choice of wavevectors and swelling.", "caveats": ["Learned potentials only chose its wavevectors and screened its stability.", "Here the full approximation takes each frequency as a straight line in the strain. In our test on seven cubic crystals, a fifth to a third of its rise over the first-order value came from that simplification.", "This first-order formula was chosen here over the full quasi-harmonic one because it matched measured expansions better, and this crystal may have been among those compared."]}, "caution": "Some of these results are doubtful; see the notes after them.", "values": {"mean_linear_thermal_expansion_at_300_K_by_PBEsol_in_10⁻⁶/K": 19.7, "mean_linear_thermal_expansion_from_300_to_1000_K_by_PBEsol_in_10⁻⁶/K": null, "mean_Grüneisen_parameter_at_300_K_by_PBEsol": 1.77, "thermal_pressure_coefficient_at_300_K_by_PBEsol_in_MPa/K": 3.54, "Reuss_bulk_modulus_at_300_K_by_PBEsol_in_GPa": "56.8 (and 61.8 at 0 K without vibrations)", "heat_capacity_at_constant_pressure_at_300_K_by_PBEsol_in_J/(K·mol_of_atoms)": 24.1, "volume_at_300_K_with_vibrations_by_PBEsol_in_Å³_per_atom": "19.66 (and 19.27 without them)", "mean_linear_thermal_expansion_at_300_K_in_the_full_quasi-harmonic_approximation_by_PBEsol_in_10⁻⁶/K": 22.2, "share_of_the_positive_part_of_the_expansion_at_300_K_that_modes_with_a_negative_Grüneisen_parameter_cancel_by_PBEsol_in_%": 0}, "structure": {"cell": {"a": 6.195}, "sites": [["Ba", "4a", 0, 0, 0], ["F", "8c", 0.25, 0.25, 0.25]], "relaxed_in": "r²SCAN", "starting_structure": "a measured one from the Crystallography Open Database"}, "notes_on_the_results": {"notes": ["Thermal expansion, quasi-harmonic to first order, in the DFT code with PBEsol, after relaxing the crystal again in that method, to 19.27 Å³ per atom. The phonons are frozen waves at 5 special wavevectors, in supercells of up to 12 atoms, with the crystal pulled and pushed by up to 0.8%. The wavevectors were chosen by the learned potentials PET-OMAD and PET-MAD, which give 21.8 and 17.6 × 10⁻⁶/K for the mean coefficient, on structures that the potentials relaxed and DFT didn't. In our tests such a set typically missed a denser one's mean coefficient by 1%, and one time in ten by 4%.", "At 300 K the mean linear coefficient is 19.7 × 10⁻⁶/K. The mean coefficient is 12.3 at 100 K, 18.2 at 200 K, 20.3 at 400 K, 20.6 at 500 K and 20.9 at 700 K. By 1000 K its mean length has changed by over 1.7%, beyond which this first-order theory isn't trusted. At face value, and if the crystal stays solid, it gives 21.0 at 1000 K, 21.1 at 1300 K and an average of 20.7 from 300 to 1000 K, which isn't counted as a result. The modes and the stiffness are kept as at 0 K, so a real crystal's coefficient usually rises further when hot.", "At 300 K the coefficient is the mean Grüneisen parameter, 1.77, times the heat capacity, 1.99 J/(K cm³), over three times the bulk modulus, 59.7 GPa by Reuss's bound, all at the volume that zero-point motion gives at 0 K. The first two multiply to the thermal pressure coefficient, by which the pressure rises at fixed volume: 3.54 MPa/K. The full quasi-harmonic approximation, which lets the crystal soften as it swells, gives 22.2 × 10⁻⁶/K, and in insulators tends to overshoot. Here the full approximation takes each frequency as a straight line in the strain. In our test on seven cubic crystals, a fifth to a third of its rise over the first-order value came from that simplification.", "The lowest third of the modes, at 95 cm⁻¹ on average and with 91% of their kinetic energy on Ba, have a Grüneisen parameter of 1.20, and add 4.7 × 10⁻⁶/K to the mean coefficient. For the middle third (181 cm⁻¹, 93% on F) those are 2.57 and 9.6, and for the highest (254 cm⁻¹, 98% on F) 1.57 and 5.5. In our test, a finer set of wavevectors typically moved such a parameter by under 0.1, but by up to 0.4, and a frequency by up to 6%. No mode at these wavevectors has a negative Grüneisen parameter.", "Zero-point motion changes the static crystal's volume by +0.83%, and warming to 300 K by a further +1.21%, which makes 19.66 Å³ per atom. That takes the bulk modulus from the static crystal's 61.8 GPa to 56.8. The heat capacity at 300 K is 23.3 J/(K·mol of atoms) at constant volume, and 24.1 at constant pressure.", "The calculated modes' frequencies follow, in cm⁻¹ at the volume of 0 K, with each one's Grüneisen parameter under an even pressure in brackets. At q = (1/4, 1/4, 1/4), which stands for 12.5% of the zone: 2 × 47 (0.05), 96 (1.93), 2 × 183 (2.76), 225 (1.65), 2 × 229 (1.79), 315 (1.23). At q = (1/2, 0, 0), which stands for 12.5% of the zone: 2 × 59 (0.94), 107 (1.30), 2 × 174 (2.94), 199 (2.11), 2 × 233 (1.70), 326 (1.20). At q = (3/4, 1/4, 1/4), which stands for 37.5% of the zone: 79 (0.83), 98 (1.18), 136 (2.02), 168 (2.50), 180 (2.51), 182 (2.65), 221 (1.86), 232 (1.55), 303 (1.28). At q = (1/2, 1/2, 0), which stands for 25.0% of the zone: 69 (0.47), 93 (1.43), 125 (1.78), 169 (2.96), 193 (2.05), 202 (2.30), 207 (2.08), 239 (1.45), 300 (1.30). At W, which stands for 12.5% of the zone: 95 (1.58), 2 × 126 (1.28), 147 (3.24), 167 (2.95), 2 × 201 (2.13), 241 (1.50), 300 (1.30). Here q is in the reciprocal axes of the conventional cell.", "In DFT the crystal is stable at the wavevectors that were calculated, near the volume that zero-point motion gives it, and hasn't been tested elsewhere. It is stable throughout the zone in the learned potentials PET-OMAD, PET-MAD and PET-OMat, on structures that the potentials relaxed and DFT didn't. Left out are defects, melting and other changes of phase, and any anharmonicity beyond the modes' shift with strain."], "on_the_method": {"caveats": ["The wavevectors were chosen by the learned potentials PET-OMAD and PET-MAD, which give 21.8 and 17.6 × 10⁻⁶/K for the mean coefficient, on structures that the potentials relaxed and DFT didn't. In our tests such a set typically missed a denser one's mean coefficient by 1%, and one time in ten by 4%.", "For the middle third (181 cm⁻¹, 93% on F) those are 2.57 and 9.6, and for the highest (254 cm⁻¹, 98% on F) 1.57 and 5.5. In our test, a finer set of wavevectors typically moved such a parameter by under 0.1, but by up to 0.4, and a frequency by up to 6%."]}}, "run_times": {"this_calculation": ["PBEsol single point, 26 runs: from 1 s (3 atoms, 6×6×6 k-mesh) to 15 s (12 atoms, 36 k-points) on 4 vCPUs, summing to 2.0 min.", "PBEsol relaxation (3 atoms, 6×6×6 k-mesh, 5 steps): 8 s on 4 vCPUs (Intel Xeon).", "The learned potential PET-OMAD, relaxation, and quasi-harmonic phonons in supercells (3-atom unit cell): 40 s on 4 vCPUs (AMD EPYC).", "The learned potential PET-MAD, relaxation, and quasi-harmonic phonons in supercells (3-atom unit cell): 44 s on 4 vCPUs (AMD EPYC).", "The learned potential PET-OMat, relaxation, and quasi-harmonic phonons in supercells (3-atom unit cell): 39 s on 4 vCPUs (AMD EPYC).", "Together these used 17 vCPU-minutes."]}}